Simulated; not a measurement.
{"formula": "Fe5Co2", "space_group": "I4/mmm", "property": "Bader charges", "method": {"name": "r²SCAN, with Bader's analysis of the density", "program": "our DFT code", "known_error": "In our tests on over 100 crystals, our DFT code's and VASP's mean charges of an element differed by 0.01 e in the median, and by about 0.3 e at most, in perchlorates, where our DFT code's match a calculation with all the electrons."}, "notes": ["Sites are numbered by element in the order of the structure's list, and are given only where an element's atoms differ by 0.05 e or more.", "A Bader charge is not an oxidation state: in a salt it's usually smaller, and in an alloy it also counts how the atoms share the space.", "Our own script averages the atoms' charges, and gives any maximum of the density on a bond between two like atoms of a non-metal or metalloid to those atoms.", "Electrons between the atoms, as in an electride, count as an atom's unless the density has a maximum there.", "The remaining notes are on the crystal's structure and ground state.", "r²SCAN puts the magnetic metals Cr, Fe and Co too low in energy beside many of their compounds, so one that has been made can seem unstable, most of all where that element is among its competing phases.", "r²SCAN can give a metal moments that are too large, or that the real one lacks, and can choose the wrong order."], "values": {"mean_charges_e": {"Fe": 0.05, "Co": -0.13}, "charges_of_unlike_sites_e": {"Fe1": 0.0, "Fe2": 0.13, "Fe3": 0.01}, "mean_basin_volumes_Å3": {"Fe": 11.5, "Co": 11.6}}, "structure": {"cell": {"a": 2.835, "c": 20.036}, "sites": [["Fe", "2a", 0, 0, 0], ["Fe", "4e", 0, 0, 0.1454], ["Fe", "4e", 0, 0, 0.4283], ["Co", "4e", 0, 0, 0.2848]], "relaxed_in": "r²SCAN", "starting_structure": "a calculated one from the Alexandria database"}, "ground_state": {"method": "r²SCAN", "program": "our DFT code", "energy_above_hull_meV_per_atom": 59, "magnetic_order": "ferromagnetic"}, "notes_on_the_results": {"notes": ["The remaining notes are on the crystal's structure and ground state.", "The crystal lies 59 meV per atom above another structure of this formula, one from Alexandria in space group R-3m."]}, "run_times": {"this_property": ["Our DFT code, r²SCAN single point with Bader charges (7 atoms, 1,152 k-points, spin-polarised): 1.8 min on 4 vCPUs (Intel Xeon)."]}}